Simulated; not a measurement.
{"kind": "the pinning of a ferroelectric domain wall by a point defect", "material": "ZnO", "phase": "wurtzite (P6₃mc), whose non-polar parent has flat hexagonal layers. That phase is assumed, and needn't be the stable one, nor switch in practice", "condition": "on its own relaxed lattice", "wall": "180° wall on (21-30), an IDB* with a kink every 2½ cells, whose step moves those kinks", "defect": "H in place of O, with a charge of +1", "site": "at (0.667, 0.333, 0) of the non-polar parent's cell", "method": "Plane-wave PAW DFT at 0 K, with no applied field and no zero-point energy, in our DFT code, whose builds are named with the runs below. The main method is r²SCAN+rVV10, on whose forces the structures were relaxed. The periodic cell has 216 sites and two walls, and is 29 Å long. Its vectors are held at the clean cell's, midway through a step. The defect repeats every 8.5 Å along the wall, one to 89 Å², and every energy is for that area. A uniform background balances its charge, with no correction. Its images make a charged sheet, whose field can attract a wall that is more polarisable than a domain. One wall was put at 8 places, 1.1 Å apart. At each, the defect began on its own site, wherever the switching had carried that, and its diffusion wasn't searched. Deep in a domain the defect lies 8.8 Å or more from either wall. Each time DFT relaxed it, the learned potential PET-MAD then relaxed 11 shaken copies, and DFT tried the lowest other forms that it found, and those from the wall's other places, if any. A wall's stated distance leaves out any slide or lean of under a fifth of a step. At its lowest place, the host's moves and any empty site count from a clean cell whose wall lies only about there, which can shift them by 0.1 Å or more. A climbing elastic band joins each place to the next. It began on the clean wall's path, and on another too where PET-MAD found a lower one from other orders of the moving rows. The values in r²SCAN, PBEsol, LDA and HSE06 are single points on the main method's structures, stretched to each one's own lattice, which tend to agree better than separate relaxations would. Our DFT code's energies are on a shifted 2×2×1 k-mesh, at a cutoff of 540 eV (510 in HSE06). Its search for lower electronic states was on for each of those points, which were closed shells, without spin.", "numerical_checks": "For 55 cases in AlN, GaN and ZnO, a cell of 1.5 or 2 times the area, with longer columns, changed 54 bindings by 0.012 eV on average (7% of their mean size, and 0.15 eV at most, though some under 0.04 eV rose by half or more), and one by 0.22 eV, or 46% (GaN's N vacancy with a charge of +3, which took another form in the wider cell). But the barrier through the defect, less the clean wall's, fell in 46 of the 47 that have one, on average by about 100% of its mean size, and in nine enough to change its sign. For three defects in PbTiO₃, at 2.25 times the area, those two changes were 27% and 87%. For six at HfO₂'s Pbca wall, at twice the area, they were 7% and 104%, and for a charged vacancy the second changed sign. At another of HfO₂'s (010) walls three bindings fell by 8 to 38%, most for a charged vacancy that had held the wall partway through a step. So barriers, and such bindings, hold only for the cell that is named. Other walls of fluorites, and the niobates, hadn't been compared so. In 16 cases VASP's bindings on the same structures differed by 4% on average. Three times as many shaken copies changed none of 15 defects in AlN, HfO₂ and PbTiO₃ by over 1 meV, but shakes can miss a lower form altogether. Only fluorites can have had such starts, and the method says if they did. ", "series": ["The 180° wall on (21-30), an IDB* with a kink every 2½ cells, whose step moves those kinks, in ZnO, on its own relaxed lattice, with a defect at (0.667, 0.333, 0) of the non-polar parent's cell, in a supercell of 216 sites, changing the defect"], "lab_check": "No measured barrier or binding energy was found, nor any directly measured wall energy, so those are unchecked. The main method met five of six marks on walls' structure and gap, which were set beforehand. At GaN's (10-10) wall one domain's Ga layers lie 7.5 pm along c from the other's N layers, against a measured 8 ± 1 (7% less), and the wall expands by 4.7 pm, against 0 ± 4, which is the miss (1.7% of the planes' spacing; Labat et al., doi:10.1021/acsnano.5b03857). That plane is lower than (11-20), as is seen. The gap there is unchanged within 0.4%, where luminescence suggests a fall of 0.55% (arXiv:1607.04036). That met its mark only barely, so small changes of a gap shouldn't be trusted. In GaN with 31% Sc, the steps between facing columns are 2% larger for the metals, and 15% smaller for N, than those imaged in a film that its authors modelled at that share (arXiv:2312.08645).", "frame": "The wall lies in the xy plane, with the domain A above it and B below, and a step moves it upwards, so that B grows. From the non-polar parent, A's cations are shifted against its anions towards +x, and B's towards −x, and at a 90° wall both towards +z as well. A row is a line of atoms along x.", "meanings": "The binding energy is how far the lowest of the wall's places lies below the defect deep in the domain that it prefers. It's about zero or negative for a defect that repels the wall. The highest climb is the largest rise from any place to a later one as the wall passes, where steps beyond those calculated are taken to have the clean barrier.", "binding_energy_eV": {"r²SCAN+rVV10": 0.272, "r²SCAN": 0.262, "PBEsol": 0.241, "LDA": 0.258, "HSE06": 0.226}, "energy_deep_in_B_less_that_deep_in_A_eV": {"r²SCAN+rVV10": 0.001, "r²SCAN": 0.003, "PBEsol": 0.002, "LDA": 0.001, "HSE06": 0.004}, "clean_wall's_barrier_eV": {"r²SCAN+rVV10": 0.491, "r²SCAN": 0.486, "PBEsol": 0.482, "LDA": 0.524, "HSE06": 0.486}, "barrier_of_the_step_through_the_defect_upwards_and_downwards_eV": {"r²SCAN+rVV10": [0.251, 0.252], "r²SCAN": [0.267, 0.268], "PBEsol": [0.252, 0.252], "LDA": [0.264, 0.265], "HSE06": [0.305, 0.305]}, "highest_climb_to_pass_the_defect_upwards_and_downwards_eV": {"r²SCAN+rVV10": [0.764, 0.777], "r²SCAN": [0.751, 0.763], "PBEsol": [0.724, 0.732], "LDA": [0.783, 0.791], "HSE06": [0.716, 0.742]}, "agreement": "The methods agree on the sign of the defect's binding energy to the wall, and span 17% of the largest value. The methods agree on the sign of the barrier of the step through the defect, as the mean of its two directions, less the clean wall's, and span 30% of the largest value. The methods agree on the sign of the highest climb to pass the defect, in the harder direction, less the clean wall's barrier, and span 12% of the largest value.", "as_the_wall_passes": {"states": ["defect deep in A", "wall 3.9 Å below the defect", "top of band 1", "wall 2.8 Å below the defect", "top of band 2", "wall 1.8 Å below the defect", "top of band 3", "wall 0.7 Å below the defect", "top of band 4", "wall 0.4 Å above the defect", "top of band 5", "wall 1.2 Å above the defect", "top of band 6", "wall 2.5 Å above the defect", "top of band 7", "wall 3.5 Å above the defect", "defect deep in B"], "energies_eV": {"r²SCAN+rVV10": [0.0, -0.001, 0.505, 0.006, 0.491, -0.008, 0.311, -0.247, 0.004, -0.247, 0.211, -0.272, 0.294, -0.002, 0.471, -0.027, 0.001], "r²SCAN": [0.0, -0.001, 0.501, 0.006, 0.487, -0.009, 0.315, -0.235, 0.032, -0.235, 0.217, -0.262, 0.296, -0.002, 0.46, -0.035, 0.003], "PBEsol": [0.0, -0.002, 0.491, 0.003, 0.474, -0.014, 0.3, -0.217, 0.035, -0.217, 0.231, -0.241, 0.284, -0.006, 0.458, -0.031, 0.002], "LDA": [0.0, -0.001, 0.534, 0.004, 0.517, -0.012, 0.331, -0.233, 0.031, -0.233, 0.253, -0.258, 0.314, -0.005, 0.505, -0.024, 0.001], "HSE06": [0.0, -0.002, 0.516, 0.021, 0.511, 0.01, 0.357, -0.194, 0.111, -0.194, 0.257, -0.226, 0.335, 0.011, 0.464, -0.034, 0.004]}}, "in_r²SCAN+rVV10": {"clean_wall_energy_mJ_per_m2": 209, "single_domain": {"lattice_Å": {"a": 3.226, "c": 5.195}, "change_of_polarisation_as_the_wall_passes_by_Berry_phases_µC_per_cm2": 170.3}, "deep_in_A": {"H in place of O": {"distances_to_the_nearest_counter_ions_Å": [1.94, 1.98, 2.02, 2.12, 3.24], "Bader_charge": -0.5}, "furthest_move_of_a_host_atom": "Zn, by 0.10 Å"}, "deep_in_B": {"H in place of O": {"distances_to_the_nearest_counter_ions_Å": [1.96, 2.0, 2.02, 2.06, 3.26], "Bader_charge": -0.5}, "furthest_move_of_a_host_atom": "Zn, by 0.09 Å"}, "at_the_lowest_of_the_wall's_places": {"H in place of O": {"distances_to_the_nearest_counter_ions_Å": [1.84, 1.87, 1.88, 2.9, 3.04], "Bader_charge": -0.48}, "furthest_move_of_a_host_atom": "Zn, by 0.62 Å"}}, "from_the_last_filled_level_to_the_first_empty_one_on_the_k-mesh_deep_in_A_deep_in_B_and_at_the_lowest_place_eV": {"about": "The charged sheet bends the bands across this cell, which can narrow these by 1 eV or more, and in a squat cell its images can widen them. So they're neither the crystal's gap nor a lone defect's level.", "r²SCAN+rVV10": [1.9, 1.9, 1.86], "HSE06": [3.09, 3.09, 3.04], "with_the_walls_and_no_defect": {"r²SCAN+rVV10": 2.1, "HSE06": 3.34}}, "structure_in_r²SCAN+rVV10": {"about": "The atoms within 3.9 Å of the defect at the lowest of the wall's places, in Å from it.", "atoms": ["H 0.000 0.000 0.000", "Zn -0.372 -1.768 -0.349", "Zn 0.333 0.584 1.742", "Zn -0.379 1.194 -1.398", "Zn 2.900 0.016 0.043", "O 2.307 0.571 1.765", "O -2.337 -1.809 -0.368", "O -2.339 1.190 -1.410", "Zn -3.039 -0.023 -0.066", "O 0.251 -2.991 1.009", "O 0.271 2.991 -1.055", "O 0.275 0.591 -3.116", "O 0.270 -2.417 -2.067", "O -0.241 2.381 2.119", "O -0.282 -0.596 3.144", "O -2.893 0.589 1.781", "O 2.898 1.225 -1.437", "O 2.900 -1.855 -0.364", "Zn -0.335 -1.239 -3.547", "Zn -0.295 3.714 0.672", "Zn 0.298 -2.443 2.917"]}, "run_times": ["r²SCAN+rVV10 relaxation of the unit cell in our DFT code, with starts or steps proposed by the learned potential PET-MAD, and its Berry phases (4 atoms): 22 s on 8 vCPUs (AMD EPYC).", "r²SCAN+rVV10 relaxations and elastic bands of a clean wall in our DFT code, with starts or steps proposed by the learned potential PET-MAD (108 atoms): 1,025 s on 8 vCPUs (AMD EPYC).", "r²SCAN+rVV10 single points in our DFT code, with a search for lower electronic states (108 atoms): 145 s on 8 vCPUs (AMD EPYC).", "r²SCAN+rVV10 relaxations and elastic bands of the clean wall in the defect's cell, in our DFT code, with starts or steps proposed by the learned potential PET-MAD (216 atoms): 2,469 s on 32 vCPUs (AMD EPYC).", "r²SCAN+rVV10 relaxations of the defect with the wall at one place, in our DFT code, with starts or steps proposed by the learned potential PET-MAD, 10 runs (216 atoms): 166 to 399 s each on 16 vCPUs (AMD EPYC, Intel Xeon).", "r²SCAN+rVV10 relaxations in our DFT code, where the defect's forms at the wall's places differed, from each other's (216 atoms): 2,925 s on 16 vCPUs (Intel Xeon).", "r²SCAN+rVV10 elastic bands of one step of the wall, in our DFT code, with starts or steps proposed by the learned potential PET-MAD, 7 runs (216 atoms): 1,004 to 3,835 s each on 16 vCPUs (Intel Xeon).", "r²SCAN+rVV10 single points in our DFT code, with a search for lower electronic states, 2 runs (216 atoms): 410 to 1,229 s each on 16 vCPUs (AMD EPYC, Intel Xeon).", "r²SCAN relaxation of the unit cell in our DFT code, with starts or steps proposed by the learned potential PET-MAD, and its Berry phases (4 atoms): 23 s on 8 vCPUs (AMD EPYC).", "r²SCAN single points in our DFT code, with a search for lower electronic states, 2 runs (216 atoms): 437 to 3,224 s each on 16 vCPUs (AMD EPYC, Intel Xeon).", "PBEsol relaxation of the unit cell in our DFT code, with starts or steps proposed by the learned potential PET-MAD, and its Berry phases (4 atoms): 19 s on 8 vCPUs (AMD EPYC).", "PBEsol single points in our DFT code, with a search for lower electronic states, 2 runs (216 atoms): 432 to 764 s each on 16 vCPUs (AMD EPYC, Intel Xeon).", "LDA relaxation of the unit cell in our DFT code, with starts or steps proposed by the learned potential PET-MAD, and its Berry phases (4 atoms): 22 s on 8 vCPUs (AMD EPYC).", "LDA single points in our DFT code, with a search for lower electronic states, 2 runs (216 atoms): 385 to 2,419 s each on 16 vCPUs (AMD EPYC, Intel Xeon).", "HSE06 relaxation of the unit cell in our DFT code, with starts or steps proposed by the learned potential PET-MAD (4 atoms): 25 s on 8 vCPUs (AMD EPYC).", "HSE06 single points in our DFT code, with a search for lower electronic states, 2 runs (216 atoms): 5,694 to 9,142 s each on 32 vCPUs (AMD EPYC)."]}